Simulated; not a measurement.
{"formula": "TlV2SbO8", "space_group": "Pnma", "property": "relaxed structure and formation energy", "method": {"name": "r²SCAN", "program": "our DFT code", "known_error": "On oxides and halides in our tests, it missed measured formation enthalpies by 0.07 eV per atom and volumes by 1% on average. Its competing phases and elements may have used any of our builds. Put on one zero, their energies agreed within 0.13 meV per atom in nine of ten, but about one magnetic run in fifty ended in another state."}, "notes": ["The values with spin–orbit coupling rest on a further run, with no atom moved. All the others leave it out. In our tests on six compounds, our DFT code and VASP differed by 0.01 eV per atom on average in the coupling's effect on the formation energy.", "The hull is built from a list of measured and predicted phases of these elements, in the same method. Most of those were relaxed by a learned potential and then loosely by DFT, which in a few left the potential's cell as it was.", "In our tests the cohesive energies of 22 transition metals missed by 0.4 eV per atom on average, and a compound carries its elements' errors in proportion.", "Without spin–orbit coupling, which lowers free atoms of Tl, Pb, Bi and Po, the cohesive energy is too high.", "A label such as V1 counts that element's sites, in the structure's order.", "Our list of phases has no other structure of this formula, so none was compared.", "In our tests on thirteen oxides of pentavalent V, the gap in r²SCAN was from 13% narrower than the measured one to 30% wider, and more often wider."], "values": {"formation_energy_eV_per_atom": -2.072, "energy_above_hull_meV_per_atom": 0, "cohesive_energy_eV_per_atom": 5.13, "band_gap_eV": 3.34, "gap_is_direct": true, "least_direct_gap_eV": 3.34, "density_g_per_cm3": 5.1, "volume_Å3_per_atom": 15.09, "magnetic_order": "none", "formation_energy_with_spin_orbit_eV_per_atom": -2.052, "band_gap_with_spin_orbit_eV": 3.34, "least_direct_gap_with_spin_orbit_eV": 3.34, "dimensions_of_bonding": 3, "is_polar": false, "nearest_neighbours_Å": {"V–O": 1.6, "Sb–O": 1.96, "Tl–O": 2.68}, "neighbours": {"Tl": "7 O at 2.68 to 3.09 Å [2 more O at 3.27 Å]", "V1 and V2": "4 O at 1.60 to 1.76 Å [VO₄ tetrahedron, angles 106 to 113°]", "Sb": "6 O (1 at 1.96 and 5 at 1.97 Å) [SbO₆ octahedron, angles 86 to 93°]", "O1": "1 V at 1.60 Å and 1 Tl at 2.68 Å (V–O–Tl 134°)", "O2 and O4": "1 V at 1.72 to 1.74 Å and 1 Sb at 1.96 to 1.97 Å (V–O–Sb 150 to 165°)", "O3": "1 V at 1.61 Å and 2 Tl at 2.96 Å", "O5 and O6": "1 V at 1.76 Å, 1 Sb at 1.97 Å (V–O–Sb 141 to 144°) and 1 Tl at 2.95 to 3.09 Å"}, "shortest_distances_of_other_pairs_Å": {"V–Sb": 3.53, "Tl–V": 3.67}, "lowest_mixture_of_other_formulas": [{"formula": "Tl3V5O14", "space_group": "P31m", "share_of_atoms": 0.458, "formation_energy_eV_per_atom": -2.242, "structure_is_from": "the Materials Project"}, {"formula": "VSbO5", "space_group": "C2/c", "share_of_atoms": 0.438, "formation_energy_eV_per_atom": -1.981, "structure_is_from": "Alexandria"}, {"formula": "TlSbO3", "space_group": "R-3", "share_of_atoms": 0.104, "formation_energy_eV_per_atom": -1.397, "structure_is_from": "the Materials Project"}], "energy_above_that_mixture_meV_per_atom": -32}, "structure": {"cell": {"a": 14.81, "b": 5.572, "c": 8.777}, "sites": [["Tl", "4c", 0.1116, 0.25, 0.0685], ["V", "4c", 0.2179, 0.25, 0.483], ["V", "4c", 0.4776, 0.25, 0.7947], ["Sb", "4c", 0.3752, 0.25, 0.1726], ["O", "4c", 0.1323, 0.25, 0.3714], ["O", "4c", 0.3163, 0.25, 0.374], ["O", "4c", 0.3922, 0.25, 0.6807], ["O", "4c", 0.4441, 0.25, 0.9817], ["O", "8d", 0.0426, 0.5035, 0.7533], ["O", "8d", 0.2117, 0.5084, 0.5979]], "relaxed_in": "r²SCAN", "before_relaxation": {"source": "a measured one from the Crystallography Open Database", "space_group": "P2_1/c", "cell": {"a": 5.569, "b": 8.67, "c": 14.63, "beta": 90.14}, "sites": [["Tl", "4e", 0.25, 0.0566, 0.1141], ["V", "4e", 0.2502, 0.008, 0.7177], ["V", "4e", 0.2499, 0.7034, 0.9745], ["Sb", "4e", 0.25, 0.1818, 0.3783], ["O", "4e", 0.0046, 0.2383, 0.9617], ["O", "4e", 0.0096, 0.1067, 0.2906], ["O", "4e", 0.2493, 0.1254, 0.6335], ["O", "4e", 0.2494, 0.6925, 0.384], ["O", "4e", 0.2497, 0.1145, 0.8187], ["O", "4e", 0.2497, 0.5122, 0.9482], ["O", "4e", 0.4911, 0.1067, 0.2911], ["O", "4e", 0.4964, 0.2388, 0.9614]]}}, "measured": ["Measured at an unlisted temperature, in space group P2_1/c: a = 5.569 Å, b = 8.670 Å, c = 14.630 Å and β = 90.14° (Devi and Vidyasagar, Journal of the Chemical Society, Dalton Transactions, 1998; COD 7028140). The relaxed volume is 2.5% larger. The relaxed crystal is more symmetric than the measured one: its cell's shape differs by strains of up to 0.8%, and its atoms are displaced by up to 0.16 Å."], "notes_on_the_results": {"notes": ["DFT reaches this structure both by itself and after a learned potential has taken the relaxation's first steps. No distortion of lower symmetry was looked for, except any that an order of spins or orbitals brings, so the crystal may be unstable against one.", "The crystal's relaxation began in space group P2_1/c with 48 atoms in the primitive cell, and ended within 0.03 Å of the higher symmetry of space group Pnma.", "Through its 7 O, Tl shares edges with 2 V and 2 Sb, and corners with 2 Tl and 3 V. Through its 4 O, V1 shares corners with 3 Tl and 3 Sb. Through its 4 O, V2 shares edges with 2 Tl, and corners with 3 Sb. Through its 6 O, Sb shares edges with 2 Tl, and corners with 6 V.", "The formation energy is relative to hcp Tl, bcc V, rhombohedral Sb and O₂ molecules.", "The relaxed crystal is itself among the listed phases, one from the Materials Project, and the Materials Project or the COD lists a sample in its space group.", "No moments survive from a start with parallel spins.", "The band gap is direct, at a point near k = (0.06, 0.44, 0). The valence bands are as high at a point near k = (0, 0.2, 0), to within 0.01 eV. Here k is in the reciprocal axes of the conventional cell."]}, "run_times": {"relaxation_and_ground_state": ["The learned potential PET-OMat, first guess at the structure, which DFT may not use (48 atoms): 12 s on 4 vCPUs (AMD EPYC).", "Our DFT code, r²SCAN single point, 2 runs (48 atoms, 12 k-points, spin-polarised): 16 to 17 s each on 16 vCPUs (AMD EPYC).", "Our DFT code, r²SCAN single point (48 atoms, 12 k-points): 20 s on 4 vCPUs (AMD EPYC).", "Our DFT code, r²SCAN relaxation, 3 runs (48 atoms): from 22 s (12 k-points, 6 steps) to 30 s (12 k-points, 9 steps) on 16 vCPUs (AMD EPYC), summing to 79 s.", "Our DFT code, r²SCAN single point with band energies, 3 runs (48 atoms, 12 k-points): from 17 s (bands at 18 k-points) to 44 s (bands at 64 k-points) on 16 vCPUs (AMD EPYC), summing to 83 s.", "Our DFT code, r²SCAN+SOC single point with band energies (48 atoms, 12 k-points, bands at 15 k-points): 52 s on 16 vCPUs (AMD EPYC).", "Together these used 68 vCPU-minutes."]}}